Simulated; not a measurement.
{"formula": "CdZn2O3", "space_group": "Cc", "property": "second-order optical susceptibility", "method": {"name": "r²SCAN perturbation theory to third order, for the electrons at low frequency with the ions held", "program": "The DFT code, with our own scripts for the figures over directions", "known_error": "The error of these figures isn't known, since our tests against measurement counted no such run."}, "notes": ["The response has local fields but no excitons, and keeps r²SCAN's own gap, which is about 0.6 eV on its k-mesh, though a mesh can miss the band edges.", "r²SCAN can make the gap of an oxide of Zn far too narrow and the electrons' response too large, as in our tests it made ZnO's d₃₃ three times what Zu et al. (arXiv:2304.14532) measured.", "The remaining notes are on the crystal's structure and ground state.", "The gap of an oxide of Zn, Cd, In or tetravalent Sn in r²SCAN is often half the real one."], "caution": "Some of these results are doubtful; see the notes after them.", "values": {"powder_d_pm_per_V": null, "largest_d_with_pump_and_harmonic_polarised_alike_pm_per_V": null}, "structure": {"cell": {"a": 5.761, "b": 10.081, "c": 5.713, "beta": 108.58}, "sites": [["Cd", "4a", 0, 0.0876, 0], ["Zn", "4a", 0.0004, 0.4176, 0.0068], ["Zn", "4a", 0.0017, 0.2558, 0.508], ["O", "4a", 0.0987, 0.4189, 0.3716], ["O", "4a", 0.1405, 0.2671, 0.8741], ["O", "4a", 0.1429, 0.0986, 0.403]], "relaxed_in": "r²SCAN", "starting_structure": "a calculated one from the Alexandria database"}, "ground_state": {"method": "r²SCAN", "program": "dft", "energy_above_hull_meV_per_atom": 47, "magnetic_order": "none"}, "notes_on_the_results": {"notes": ["This run failed a check, so its figures are only in these notes, as calculated, and aren't given as values. In r²SCAN the least direct gap is only 0.57 eV, under our limit of 0.7 eV, below which a response of third order depends strongly on the gap, and may not be converged.", "d = χ⁽²⁾/2 in pm/V, with x along a, y along b and z normal to both: d₃₃ = −81.6, d₁₁ = +59.0, d₁₂ = −53.6, d₃₁ = +38.7, d₃₂ = +36.6, d₁₃ = −1.09, and symmetry gives the rest.", "Kurtz and Perry's root mean square over orientations, as for a powder, is 57.0 pm/V. With the pump and its harmonic polarised alike, d reaches 81.6 pm/V, along z.", "The electrons' refractive index at low frequency is 2.346 for light polarised at θ = 11° from z and φ = 180° from x; 2.362 along b; 2.375 at θ = 79° from z and φ = 0° from x (x lies along a, and z is normal to a and b). Miller's ratio, the powder's d over the cube of the mean susceptibility of 4.57, is 0.596 pm/V. The run bounds its own numerical error at 0.04 pm/V in an entry of d."]}, "run_times": {"this_property": ["r²SCAN DFPT Raman tensors and χ⁽²⁾ with their ground state (12 atoms, 4×4×4 k-mesh, 9×9×9 k-mesh for the density and further k-points of its own for the field's response): 21 min on 16 vCPUs (AMD EPYC)."]}}